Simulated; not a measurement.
{"formula": "Sr2IrPd3As4", "space_group": "P-4m2", "property": "relaxed structure and formation energy", "method": {"name": "r²SCAN", "program": "dft", "known_error": "On compounds other than oxides and halides in our tests, it missed measured formation enthalpies by 0.06 eV per atom and volumes by 1.6% on average. Its competing phases and elements may have used any of our builds. Put on one zero, their energies agreed within 0.13 meV per atom in nine of ten, but about one magnetic run in fifty ended in another state."}, "notes": ["A learned potential took the relaxation's first steps, and DFT finished it. No distortion of lower symmetry was looked for, except any that an order of spins or orbitals brings, so the crystal may be unstable against one.", "The values with spin–orbit coupling rest on a further run, with no atom moved and the spins started along c. All the others leave it out.", "The hull is built from a list of measured and predicted phases of these elements, in the same method. Most of those were relaxed by a learned potential and then loosely by DFT, which in a few left the potential's cell as it was.", "In our tests the cohesive energies of 22 transition metals missed by 0.4 eV per atom on average, and a compound carries its elements' errors in proportion.", "The states at the Fermi level are averaged over about 0.1 eV.", "A label such as Pd1 counts that element's sites, in the structure's order.", "Our list of phases has no other structure of this formula, so none was compared."], "caution": "Some of these results are doubtful; see the notes after them.", "values": {"formation_energy_eV_per_atom": -0.754, "energy_above_hull_meV_per_atom": 96, "cohesive_energy_eV_per_atom": 4.2, "band_gap_eV": 0.0, "states_at_fermi_level_per_eV_per_atom": 0.59, "unenhanced_sommerfeld_coefficient_mJ_per_K2_per_mol_of_atoms": 1.4, "density_g_per_cm3": 8.31, "volume_Å3_per_atom": 19.72, "magnetic_order": "ferromagnetic", "kind_of_order_is_decided_in_this_method": false, "net_moment_μB_per_formula_unit": 0.22, "formation_energy_with_spin_orbit_eV_per_atom": -0.752, "band_gap_with_spin_orbit_eV": 0.0, "states_at_fermi_level_with_spin_orbit_per_eV_per_atom": 0.57, "dimensions_of_bonding": 3, "is_polar": false, "nearest_neighbours_Å": {"Pd–As": 2.53, "Ir–As": 2.54, "Sr–As": 3.32}, "neighbours": {"Sr": "8 As (4 at 3.32 and 4 at 3.39 Å), 6 Pd (4 at 3.36 and 2 at 3.39 Å) and 2 Ir at 3.39 Å [1 more As at 3.82 Å]", "Ir": "4 As at 2.54 Å and 4 Pd at 3.13 Å [IrAs₄ tetrahedron, angles 104 to 121°]", "Pd1": "4 As at 2.54 Å and 4 Ir at 3.13 Å [PdAs₄ tetrahedron, angles 104 to 121°]", "Pd2": "5 As (1 at 2.53 and 4 at 2.55 Å) [distorted PdAs₅ square pyramid]", "As1 and As2": "4 Pd at 2.55 Å and 4 Sr at 3.32 Å", "As3": "3 Pd (1 at 2.53 and 2 at 2.54 Å), 2 Ir at 2.54 Å and 4 Sr at 3.39 Å"}, "lowest_mixture_of_other_formulas": [{"formula": "Sr2Pd4As3", "space_group": "I-4m2", "share_of_atoms": 0.45, "formation_energy_eV_per_atom": -0.89, "structure_is_from": "our own calculations"}, {"formula": "SrPdAs", "space_group": "I4_1md", "share_of_atoms": 0.3, "formation_energy_eV_per_atom": -1.082, "structure_is_from": "OQMD"}, {"formula": "IrAs2", "space_group": "P2_1/c", "share_of_atoms": 0.225, "formation_energy_eV_per_atom": -0.555, "structure_is_from": "the Materials Project"}, {"formula": "Ir", "share_of_atoms": 0.025}], "energy_above_that_mixture_meV_per_atom": 96}, "structure": {"cell": {"a": 4.424, "c": 10.078}, "sites": [["Sr", "2g", 0, 0.5, 0.2546], ["Ir", "1a", 0, 0, 0], ["Pd", "1b", 0.5, 0.5, 0], ["Pd", "2g", 0, 0.5, 0.6249], ["As", "1c", 0.5, 0.5, 0.5], ["As", "1d", 0, 0, 0.5], ["As", "2g", 0, 0.5, 0.8755]], "relaxed_in": "r²SCAN", "before_relaxation": {"source": "a calculated one from the Alexandria database", "space_group": "P-4m2", "cell": {"a": 4.429, "c": 10.269}, "sites": [["Sr", "2g", 0, 0.5, 0.2516], ["Ir", "1a", 0, 0, 0], ["Pd", "1b", 0.5, 0.5, 0], ["Pd", "2g", 0, 0.5, 0.6282], ["As", "1c", 0.5, 0.5, 0.5], ["As", "1d", 0, 0, 0.5], ["As", "2g", 0, 0.5, 0.8743]]}}, "notes_on_the_results": {"notes": ["Through its 8 As, Sr shares faces with 4 Sr and 5 Pd, edges with 4 Sr, 2 Ir and 2 Pd, and corners with 4 Sr, 4 Ir and 8 Pd. Through its 4 As, Ir shares edges with 4 Sr and 4 Pd, and corners with 8 Sr, 4 Ir (Ir–As–Ir 121°) and 4 Pd. Through its 4 As, Pd1 shares edges with 4 Sr and 4 Ir, and corners with 8 Sr and 8 Pd (Pd–As–Pd 120 to 121°). Through its 5 As, Pd2 shares faces with 5 Sr, edges with 4 Pd, and corners with 4 Sr, 2 Ir and 6 Pd (Pd–As–Pd 120 to 121°).", "The formation energy is relative to fcc Sr (ferromagnetic in r²SCAN, unlike the real metal; the moments lower that metal by about 8 meV per Sr atom), fcc Ir, fcc Pd (ferromagnetic in r²SCAN, unlike the real metal; the moments lower that metal by about 10 meV per Pd atom) and black As (not its usual form).", "The magnetic order is undecided, since the lowest states are too close to rank with confidence. DFT often gives a metal weak moments that the real one lacks, so this one's may not be real.", "The moments vanish in a run with spin–orbit coupling, so the magnetic order that is given may exist only without it."]}, "run_times": {"relaxation_and_ground_state": ["The learned potential PET-MAD, first guess at the structure, which DFT may not use (10 atoms): 16 s on 4 vCPUs (AMD EPYC).", "r²SCAN single point, 9 runs (10 atoms): from 10 s (192 k-points, light settings) to 41 s (432 k-points, spin-polarised) on 4 vCPUs (AMD EPYC), summing to 2.9 min.", "r²SCAN single point, 5 runs (20 atoms, spin-polarised, light settings): from 31 s (96 k-points) to 81 s (100 k-points) on 16 vCPUs, summing to 4.6 min.", "r²SCAN relaxation, 2 runs (10 atoms, 196 k-points, spin-polarised, 5 steps): 27 to 28 s each on 16 vCPUs (Intel Xeon).", "r²SCAN single point with band energies (10 atoms, 432 k-points, bands at 115 k-points, spin-polarised): 21 s on 16 vCPUs (AMD EPYC).", "r²SCAN single point with density of states (10 atoms, 147 k-points, 1,176-point k-mesh for the density of states, spin-polarised): 36 s on 16 vCPUs (Intel Xeon).", "r²SCAN+SOC single point with density of states (10 atoms, 147 k-points, 1,176-point k-mesh for the density of states): 2.1 min on 16 vCPUs (Intel Xeon).", "Together these used 2.5 vCPU-hours."]}}